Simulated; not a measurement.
{"formula": "Sr2GdRuO6", "space_group": "I4/m", "property": "effective masses", "method": {"name": "r²SCAN without spin–orbit coupling or phonons, as the bare bands' conductivity masses, averaged over each edge's carriers at 300 K", "program": "The DFT code and BoltzTraP2 26.3.1", "known_error": "We have no test on magnets or on bands as narrow as its holes', whose masses depend strongly on the functional, and whose real carriers often hop as small polarons."}, "notes": ["A carrier's mass is the harmonic mean over directions.", "The distance to the next band is the least at one k-point, among the states within 0.1 eV of the edge.", "Spin–orbit coupling on its heavy atoms can change the masses markedly.", "The moments are held in their order, which a real crystal may have lost at 300 K. Another order, even of nearly the same energy, can halve or double a heavy mass.", "Values are capped at 50 mₑ. A heavier mass is only rough, and the interpolation's noise can make it far too light.", "The remaining notes are on the crystal's structure and ground state.", "A real form can lie above another if it is made at high pressure or temperature. DFT can also misrank two forms, as r²SCAN puts rutile above anatase, and hcp Co above bcc.", "r²SCAN can choose the wrong magnetic order, or give one to a crystal that really has none."], "caution": "Some of these results are doubtful; see the notes after them.", "structure": {"cell": {"a": 5.773, "c": 8.365}, "sites": [["Sr", "4d", 0, 0.5, 0.25], ["Gd", "2a", 0, 0, 0], ["Ru", "2b", 0, 0, 0.5], ["O", "4e", 0, 0, 0.2665], ["O", "8h", 0.2095, 0.3278, 0]], "relaxed_in": "r²SCAN", "starting_structure": "a calculated one from the Materials Project"}, "values": {"electron_mass_mₑ": 0.7, "electron_masses_by_direction_mₑ": {"in the ab plane": 0.46, "along c": "over 50"}, "electron_density_of_states_mass_mₑ": 1.7, "effective_density_of_conduction_states_at_300_K_per_cm3": 5.4e+19, "distance_to_the_next_conduction_band_of_its_spin_eV": 0.41, "hole_mass_mₑ": 4.5, "hole_masses_by_direction_mₑ": {"in the ab plane": 3.0, "along c": "over 50"}, "hole_density_of_states_mass_mₑ": 8.1, "effective_density_of_valence_states_at_300_K_per_cm3": 5.8e+20, "distance_to_the_next_valence_band_of_its_spin_eV": 0.25}, "ground_state": {"method": "r²SCAN", "program": "dft", "energy_above_hull_meV_per_atom": 12, "magnetic_order": "antiferromagnetic"}, "notes_on_the_results": {"notes": ["Electrons: 0.46 mₑ in the ab plane and 3100 along c, with a harmonic mean of 0.70. Their density-of-states mass, with all bands and valleys, is 1.67 mₑ. At the edge's own wavevector, the next band of its spin lies 0.51 eV higher. Among the states within 0.1 eV of the edge, that vertical distance falls to about 0.41 eV.", "Holes: 3.03 mₑ in the ab plane and 700 along c, with a harmonic mean of 4.54. Their density-of-states mass, with all bands and valleys, is 8.09 mₑ. At the edge's own wavevector, the next band of its spin lies 0.75 eV lower. Among the states within 0.1 eV of the edge, that vertical distance falls to about 0.25 eV.", "The gap of these bands, 1.04 eV, is well under HSE06's, 2.34, so their edges may be other states than the real ones, or have other shapes.", "The magnetic cell is twice as large as the crystal's primitive cell. That folds the bands, so the next band can be the same one, brought from another wavevector.", "The remaining notes are on the crystal's structure and ground state.", "The crystal lies 12 meV per atom above another structure of this formula, one from the Materials Project in space group P2_1/c.", "Without a U, the gap in r²SCAN of a compound with moments on an open d shell can be several times too narrow.", "The ground state leaves out spin–orbit coupling, which is strong on Ru, and can change or remove the moments, and with them the order and any gap."]}, "run_times": {"this_property": ["r²SCAN single point with band energies, 7 runs (20 atoms, 150 k-points, spin-polarised): from 12 s (bands at 1 k-point) to 45 s (bands at 320 k-points) on 16 vCPUs (AMD EPYC), summing to 3.4 min.", "BoltzTraP2, band interpolation and Boltzmann transport (20 atoms, 10 bands, 556 irreducible k-points): 15 s on 4 vCPUs (AMD EPYC).", "Together these used 56 vCPU-minutes."]}}